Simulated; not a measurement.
{"formula": "CsAgCl2", "space_group": "Cmcm", "property": "point defect", "of": {"defect": "S on Cl's site", "site": ["Cl", "4c", 0, 0.724, 0.25]}, "method": {"name": "HSE06 supercell at one k-point, with the atoms held where r²SCAN+rVV10 left them after a search in PBEsol, and corrected for its size", "program": "VASP 6.6.1, with our DFT code for the band gap and the permittivities, and pydefect 0.10.1 for the correction", "known_error": "Only two deep acceptors' levels were checked, which were 0.06 and 0.13 eV deeper than measured; it binds localised holes less deeply than our study in r²SCAN, by up to 2 eV in the widest gaps."}, "notes": ["Charges from +3 to −1 were calculated, in a supercell of 48 atoms whose images lie 11.2 Å apart. There, at one mean-value k-point, away from Γ, VASP relaxed 20 defect structures with PBEsol, and then, with r²SCAN+rVV10, the best at each charge that the defect held. A relaxation stops, often at its first step in the second functional, once it is predicted to gain under 4 meV more in the first or 8 meV in the second, and that gain is counted. One that runs out of steps may have up to 50 meV left. The size correction (after Kumagai and Oba) uses a static permittivity of 6.0 to 9.3 by axis. Of two sites it is on the one that is lowest at a charge of −1, by 1.18 eV in PBEsol. Its other charges were started only there, and on another site its levels may differ.", "Only the nearest neighbours are listed, so longer bonds may be left out.", "The remaining notes are on the crystal's structure and ground state.", "r²SCAN+rVV10 puts Cu's and Ag's filled d levels too high, so such a compound's gap is typically 1 to 2 eV too narrow, and can close."], "caution": "Some of these results are doubtful; see the notes after them.", "values": {"host_band_gap_eV": 3.79, "stable_charges": [0, -1], "further_charges_may_be_stable": true, "transition_levels": [{"charges": "0/-1", "above_valence_band_eV": 1.21, "below_conduction_band_eV": 2.58}]}, "structure": {"cell": {"a": 4.348, "b": 19.109, "c": 5.576}, "sites": [["Cs", "4c", 0, 0.0838, 0.25], ["Ag", "4c", 0, 0.3007, 0.25], ["Cl", "4c", 0, 0.4325, 0.25], ["Cl", "4c", 0, 0.724, 0.25]], "relaxed_in": "r²SCAN+rVV10", "starting_structure": "a measured one from the Crystallography Open Database"}, "ground_state": {"method": "r²SCAN+rVV10", "program": "our DFT code", "energy_above_hull_meV_per_atom": 0, "magnetic_order": "none"}, "notes_on_the_results": {"notes": ["VASP then ran HSE06 on three of the defect's structures and on the perfect cell, with the atoms held. Those are the states that were stable in r²SCAN or might become so, and the hybrid hasn't tested any other charge. The valence-band top is the perfect cell's highest level, moved by r²SCAN's step from its k-point to the true top, and the gap of 3.8 eV is HSE06's by our DFT code.", "As the Fermi level rises through the gap, the defect's charge goes from 0 to −1. (0/−1) lies 1.21 eV above the valence-band top and 2.58 eV below the conduction-band bottom. No positive state was found to be stable in the gap (but no starting structure put a second hole into the first one's distortion).", "Counting from the valence-band top, the study from r²SCAN+rVV10's energies, in the same gap, has (0/−1) at 1.58 eV. That study's energy at a charge of 0 isn't plain r²SCAN's, whose self-interaction tends to spread a carrier. The trapped hole's energy is taken from its orbital, as calculated in the same structure without that carrier.", "At a charge of −1, it has 4 Ag at 2.37 to 2.53 Å and 2 Cs at 3.36 Å, where Cl had 4 Ag at 2.62 to 2.83 Å and 2 Cs at 3.45 Å, and lies 0.3 Å off the site, and 2 Ag atoms have moved 0.7 Å off their sites. At a charge of 0, with one unpaired electron and 69% of the atoms' spin on one S and two Ag, it has 4 Ag at 2.41 to 2.60 Å and 2 Cs at 3.39 Å, where Cl had 4 Ag at 2.62 to 2.83 Å and 2 Cs at 3.45 Å, and lies 0.3 Å off the site.", "With self-interaction taken out, the study in r²SCAN traps a hole 1.58 eV from the valence-band top, at a charge of 0. Methods can differ by half an eV or more on such a carrier, even on one structure.", "At a charge of +1, r²SCAN+rVV10's own state would be stable. It is left out, since this method can't put a further hole's energy on the same footing as the trapped first one's, so the defect may well turn positive.", "HSE06 often makes so wide a gap too narrow, by a few tenths of an eV or, in the widest, by over 2 eV, so levels may lie further from one edge or both than is given, and one just inside the true gap may be missed."]}, "run_times": {"this_property": ["Our DFT code, r²SCAN single point, 2 runs (8 atoms): 7 s (40 k-points) and 11 s (160 k-points) on 4 vCPUs (AMD EPYC).", "Our DFT code, r²SCAN single point with band energies, 4 runs (8 atoms, 40 k-points): from 6 s (bands at 10 k-points) to 14 s (bands at 76 k-points) on 4 vCPUs (AMD EPYC), summing to 37 s.", "Our DFT code, HSE06 single point with band energies (8 atoms, 48 k-points, bands at 1 k-point): 39 s on 16 vCPUs (Intel Xeon).", "Our DFT code, r²SCAN single point with band energies (8 atoms, 100 k-points, bands at 4 k-points): 12 s on 4 vCPUs (Intel Xeon).", "Our DFT code, r²SCAN DFPT Γ-point phonons, permittivity and Born charges with their ground state (8 atoms, 40 k-points, further k-points of its own for the field's response): 38 s on 16 vCPUs (Intel Xeon).", "pydefect, finite-size charge corrections, 34 runs: 2 to 4 s each on 4 vCPUs, summing to 94 s.", "Its runs, timed or not, include those on the perfect crystal, and the semilocal search for the defect's structures."]}}